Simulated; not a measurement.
{"formula": "Zr9Mo4Si", "space_group": "P6_3/mmc", "property": "optical response and colour of a metal", "method": {"name": "r²SCAN", "program": "dft", "known_error": "In our tests on 21 metals, its reflectance near 633 nm missed the measured one by 4 percentage points in the median, but by 19 to 28 in copper, TiN and AuAl₂, and in an earlier test by 38 in VN."}, "notes": ["The spectrum is that of independent particles, without local fields or spin–orbit coupling. The free electrons' damping isn't calculated, but taken as 0.1 eV. The transitions between bands are smeared by 0.1 eV, and their lifetimes, which would smooth peaks and dips, are left out.", "A reflectance is a flat surface's at normal incidence, and the colour is that of its mirror reflection in daylight. They and ε are means over polarisations. The film is free-standing and has that mean ε, and the sunlight is AM1.5G. The sphere is far smaller than the wavelength, and a value for a range is a mean over photon energy.", "The lowest plasmon is taken as the first energy at which ε₁ rises through zero with an ε₂ under 2, or under 5 if that zero is sharp. The strongest peak of energy loss can lie far higher. Over 8 eV ε₁ often grazes zero, so the plasmon can be many eV wide, and another zero could have counted. Its energy hasn't been tested against measurement."], "structure": {"cell": {"a": 8.726, "c": 8.768}, "sites": [["Zr", "6h", 0.5372, 0.0744, 0.25], ["Zr", "12k", 0.1974, 0.3948, 0.0448], ["Mo", "2a", 0, 0, 0], ["Mo", "6h", 0.8923, 0.7846, 0.25], ["Si", "2c", "1/3", "2/3", 0.25]], "relaxed_in": "r²SCAN", "starting_structure": "a guess, made by putting other elements into another crystal's structure, and relaxing or resizing it with learned potentials"}, "values": {"unscreened_plasma_energy_of_free_electrons_eV": 1.86, "least_unscreened_plasma_energy_over_polarisations_eV": 1.45, "polarisation_of_plasmon_and_onset": "along c", "lowest_plasmon_eV": 17.55, "interband_onset_eV": null, "reflectance_percent": {"450 nm": 57, "550 nm": 60, "633 nm": 60, "650 nm": 60}, "permittivity_at_633_nm": {"ε1": -0.27, "ε2": 30}, "interband_ε2": {"0.5 eV": 85, "0.75 eV": 60, "1 eV": 45, "1.25 eV": 40, "1.5 eV": 38, "2 eV": 29, "3 eV": 19, "5 eV": 10}, "plasmonic_quality_−ε1/ε2_at_633_nm": 0.01, "colour_CIELAB": {"L*": 82, "a*": -1, "b*": 2, "C*": 2}, "sunlight_absorbed_by_an_opaque_piece_percent": 39, "daylight_through_a_10_nm_film_percent": 16, "width_of_hyperbolic_range_eV": 0.0, "absorption_of_a_small_sphere_in_water_um2_per_um3": {"400 to 700 nm": 11, "700 to 1350 nm": 3.6}, "mean_interband_ε2_from_800_to_2500_nm": 51}, "ground_state": {"method": "r²SCAN", "program": "dft", "energy_above_hull_meV_per_atom": 44, "magnetic_order": "none"}, "notes_on_the_results": {"notes": ["The free electrons' plasma energy is 1.86 eV (1.5 across c and 2.5 along c). The plasmon is given for light polarised along c, where the crystal conducts best. That polarisation's ε₁ first rises through zero at 0.85 eV, but with an ε₂ of 42 that is too damped to count as a plasmon. The lowest zero that is sharp, or has little loss, is the plasmon at 17.55 eV.", "For light polarised along c, the ε₂ of the transitions between bands is already over 1 at 0.3 eV, the lowest energy that is looked at, so no onset is given. A clear window, in which it stays under 1 just above the plasmon, is looked for only where the plasmon lies under 5 eV.", "At 633 nm, by axis, ε is −3.4 + 30i across c and 5.9 + 28i along c. Depending on the polarisation, it reflects 62% across c and 56% along c, a contrast of 6 points.", "The absorption of a small sphere of it in water has no strong, clear peak between 0.5 and 5 eV, but rises to 51 μm² per μm³ by 5 eV. The sphere's plasmon needs ε₁ near −3.5 and a small ε₂.", "From 1.73 eV to 2.30 eV, ε₁ is negative for one polarisation and positive for another, and that is the widest of several such stretches. But to count as hyperbolic it has to be larger in size than ε₂ in both, and no such range is 0.05 eV wide. Within that stretch it comes nearest at 2.08 eV, where ε is −3.8 + 27i across c and 6.6 + 29i along c."]}, "run_times": {"this_property": ["r²SCAN single point with independent-particle optics (28 atoms, 5×5×5 k-mesh, 463 bands, k·p interpolation between the k-points): 3.0 min on 16 vCPUs (Intel Xeon)."]}}